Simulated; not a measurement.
{"formula": "ScPdAs", "space_group": "P2_1/m", "property": "Bader charges", "method": {"name": "r²SCAN, with Bader's analysis of the density", "program": "our DFT code", "known_error": "In our tests on over 100 crystals, our DFT code's and VASP's mean charges of an element differed by 0.01 e in the median, and by about 0.3 e at most, in perchlorates, where our DFT code's match a calculation with all the electrons."}, "notes": ["Sites are numbered by element in the order of the structure's list, and are given only where an element's atoms differ by 0.05 e or more.", "A Bader charge is not an oxidation state: in a salt it's usually smaller, and in an alloy it also counts how the atoms share the space.", "Our own script averages the atoms' charges, and gives any maximum of the density on a bond between two like atoms of a non-metal or metalloid to those atoms.", "Electrons between the atoms, as in an electride, count as an atom's unless the density has a maximum there."], "structure": {"cell": {"a": 6.748, "b": 3.917, "c": 11.634, "beta": 90.33}, "sites": [["Sc", "2e", 0.0405, 0.25, 0.1224], ["Sc", "2e", 0.1689, 0.25, 0.4196], ["Sc", "2e", 0.5453, 0.25, 0.2094], ["Pd", "2e", 0.1177, 0.25, 0.7101], ["Pd", "2e", 0.4977, 0.25, 0.5911], ["Pd", "2e", 0.6382, 0.25, 0.9565], ["As", "2e", 0.2399, 0.25, 0.9169], ["As", "2e", 0.7502, 0.25, 0.7501], ["As", "2e", 0.763, 0.25, 0.4176]], "relaxed_in": "r²SCAN", "starting_structure": "a calculated one from the Alexandria database"}, "values": {"mean_charges_e": {"Sc": 1.62, "Pd": -0.55, "As": -1.06}, "charges_of_unlike_sites_e": {"Pd1": -0.6, "Pd2": -0.51, "Pd3": -0.55, "As1": -1.1, "As2": -1.14, "As3": -0.95}, "mean_basin_volumes_Å3": {"Sc": 11.0, "Pd": 18.8, "As": 21.4}}, "ground_state": {"method": "r²SCAN", "program": "our DFT code", "energy_above_hull_meV_per_atom": 0, "magnetic_order": "none"}, "run_times": {"this_property": ["Our DFT code, r²SCAN single point with Bader charges (18 atoms, 270 k-points): 26 s on 16 vCPUs (Intel Xeon)."]}}